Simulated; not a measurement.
{"formula": "Ti2PtIn", "space_group": "P4/mmm", "property": "magnetic ordering temperature, exchange couplings and magnons", "method": {"name": "r²SCAN linear response, with a classical Monte Carlo", "program": "The DFT code and UppASD 6.0.2"}, "notes": ["The spins are turned slightly, with all the electrons free to relax, and the energy is mapped on E = −Σ J e·e over pairs of unit vectors, so a positive J favours parallel spins.", "The Curie–Weiss temperature is much rougher than an ordering temperature, and can have the wrong sign where couplings compete.", "A coupling's neighbours are the number of such pairs that an atom of its first site has, on average.", "The values leave out spin–orbit coupling.", "The remaining notes are on the crystal's structure and ground state.", "r²SCAN can give a metal moments that are too large, or that the real one lacks, and can choose the wrong order."], "caution": "Some of these results are doubtful; see the notes after them.", "values": {"neel_temperature_K": 164, "mean_field_temperature_K": 315, "curie_weiss_temperature_K": 258, "model_keeps_the_order": true, "magnon_bandwidth_meV": 444, "mean_spins_with_what_they_induce_μB": {"Ti": 0.91}, "chief_couplings": [{"pair": "Ti–Ti", "distance_Å": 2.87, "neighbours": 4, "spins": "parallel", "J_meV": 23.9}, {"pair": "Ti–Ti", "distance_Å": 4.06, "neighbours": 2, "spins": "parallel", "J_meV": -4.1}, {"pair": "Ti–Ti", "distance_Å": 4.06, "neighbours": 2, "spins": "parallel", "J_meV": -2.8}, {"pair": "Ti–Ti", "distance_Å": 4.16, "neighbours": 2, "spins": "opposed", "J_meV": 0.6}, {"pair": "Ti–Ti", "distance_Å": 5.05, "neighbours": 8, "spins": "opposed", "J_meV": -3.1}, {"pair": "Ti–Ti", "distance_Å": 5.74, "neighbours": 4, "spins": "parallel", "J_meV": -1.8}, {"pair": "Ti–Ti", "distance_Å": 5.81, "neighbours": 8, "spins": "opposed", "J_meV": 1.7}, {"pair": "Ti–Ti", "distance_Å": 6.41, "neighbours": 8, "spins": "parallel", "J_meV": 0.44}]}, "structure": {"cell": {"a": 4.057, "c": 4.16}, "sites": [["Ti", "2e", 0, 0.5, 0.5], ["Pt", "1a", 0, 0, 0], ["In", "1c", 0.5, 0.5, 0]], "relaxed_in": "r²SCAN", "starting_structure": "a calculated one from the Alexandria database"}, "ground_state": {"method": "r²SCAN", "program": "dft", "energy_above_hull_meV_per_atom": 52, "magnetic_order": "antiferromagnetic"}, "notes_on_the_results": {"notes": ["In this calculation it is a metal.", "All of one atom's couplings add up to: Ti +81.5 meV. In such a sum each counts as positive where it favours this order. The model fades them out between 12 and 24 Å, and each sum is of the faded ones, though the chief couplings are given whole. In the model, parallel spins lie 7.4 meV per spin above this order, with the structure held.", "In the model this order is stable against every small turn, so no spiral, canting or other order lies lower.", "Moments this small change their size as they turn, which the model leaves out, so the temperatures may be wrong by a factor of two or more. Couplings that oppose this order cancel 43% of those that favour it. The Monte Carlo's figure is sensitive to errors in that share.", "The magnons are from linear spin-wave theory without anisotropy, and long waves travel at 12 km/s in the fastest direction and 9.9 in the slowest. But the long waves depend too much on distant couplings for that to be given as a value. The higher magnons would be broadened by the electrons' spin flips. The model holds these small moments at a fixed size, so its magnons may be far off.", "The response is on a k-mesh of 864 points, with a smearing of 0.1 eV.", "A metal's distant couplings converge slowly. In our test on 142 metals of up to 16 atoms, by the force theorem, a k-mesh 1.5 times as fine, with the couplings faded out by 36 Å, changed the mean-field temperature by a median 1%. It changed those stiffnesses and magnon speeds that we would give as values by a median 3%, and one in ten by over 14%, and it reversed the order's stability against small turns in 9 of the metals."]}, "run_times": {"this_property": ["r²SCAN single point (8 atoms, 100 k-points, spin-polarised, light settings): 8 s on 4 vCPUs (AMD EPYC).", "r²SCAN single point with exchange couplings (8 atoms, 864 k-points, spin-polarised): 22 min on 8 vCPUs (Intel Xeon).", "UppASD, classical Heisenberg Monte Carlo temperature scan with the model's ground state and spin waves (4 spins and 3,388 couplings per cell, supercells of some thousands of spins): 5.9 min on 4 vCPUs (AMD EPYC).", "Together these used 3.4 vCPU-hours."]}}